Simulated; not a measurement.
{"material": "amorphous Hf₅₈Si₂₇Al₁₅ oxide", "nominal_atomic_percent": {"Al": 5.13, "Hf": 19.83, "O": 65.81, "Si": 9.23}, "how_its_cells_were_made": "The learned potential PET-MAD-S 1.6 cooled 6 melts of about 100 atoms (starting temperature 4300 to 4500 K) at 96 to 98 K/ps, with its pressure corrected to DFT's, to 45% of their starting temperature, and then to 300 K in a few ps. VASP, in r²SCAN+rVV10 without spin, then relaxed each glass's atoms and volume at 0 K. Springs kept the hot anions from pairing. So fast a quench leaves more disorder than a real glass has, and the composition may really crystallise or unmix.", "cell": "Number 4 of 6. One cell's values scatter about the glass's.", "atoms_in_the_cell": {"Al": 4, "Hf": 20, "O": 64, "Si": 9}, "structure": {"method": "A learned potential's quench, last relaxed in r²SCAN+rVV10 by our DFT code.", "cubic_cell_side_angstrom": 10.745, "positions_angstrom": {"Al": [[7.53, 8.71, 3.06], [4.2, 5.28, 6.45], [8.18, 3.41, 10.05], [2.23, 6.6, 2.98]], "Hf": [[8.03, 5.6, 1.78], [4.42, 2.36, 5.74], [5.59, 6.51, 4.07], [1.11, 3.17, 3.84], [2.98, 8.04, 9.8], [3.89, 4.06, 2.88], [10.55, 8.47, 1.38], [7.21, 4.27, 6.81], [0.32, 2.21, 8.92], [2.01, 0.98, 1.06], [9.69, 10.48, 4.36], [5.1, 1.88, 1.02], [6.73, 10.64, 6.2], [7.32, 2.97, 3.58], [8.3, 7.28, 5.66], [6.37, 1.37, 9.0], [3.41, 3.38, 8.73], [8.83, 9.3, 8.83], [4.64, 10.25, 3.24], [9.52, 1.49, 1.41]], "O": [[2.98, 2.32, 7.12], [8.65, 0.82, 5.87], [3.86, 0.24, 1.49], [9.32, 9.21, 2.84], [0.57, 2.29, 2.08], [10.04, 6.76, 4.96], [7.88, 9.38, 4.78], [4.35, 4.49, 4.88], [6.42, 2.88, 5.42], [8.95, 5.43, 6.7], [6.7, 5.95, 5.71], [5.42, 2.52, 2.94], [10.71, 1.64, 4.77], [8.69, 3.38, 5.17], [5.9, 10.69, 10.4], [1.96, 1.75, 9.96], [10.44, 8.77, 10.08], [7.92, 7.75, 9.57], [8.6, 1.26, 3.15], [1.79, 6.51, 9.59], [4.4, 6.92, 5.86], [6.84, 5.62, 8.34], [8.93, 8.51, 7.09], [6.45, 6.11, 0.26], [5.84, 8.93, 6.51], [4.09, 7.05, 0.4], [5.62, 8.54, 3.55], [4.23, 8.0, 8.3], [0.58, 9.64, 5.05], [2.91, 2.5, 4.21], [3.99, 6.19, 2.91], [8.5, 5.11, 10.33], [7.11, 8.74, 1.34], [2.82, 5.2, 7.43], [7.01, 2.43, 0.18], [0.46, 4.36, 5.32], [1.7, 8.89, 8.32], [0.16, 10.72, 1.44], [2.01, 9.85, 10.59], [4.3, 5.01, 9.54], [1.29, 4.04, 8.92], [1.48, 7.63, 1.78], [7.61, 2.96, 8.42], [3.17, 9.21, 6.06], [7.64, 7.01, 3.53], [7.52, 10.65, 8.16], [9.71, 2.55, 10.32], [1.91, 4.81, 2.95], [8.66, 3.73, 2.1], [9.48, 6.82, 1.52], [2.0, 7.43, 4.48], [10.65, 0.15, 8.83], [6.33, 0.29, 2.09], [4.89, 4.36, 1.15], [0.47, 6.18, 7.32], [3.18, 2.6, 1.51], [2.74, 9.85, 3.61], [5.04, 3.91, 7.24], [5.23, 0.51, 4.85], [6.55, 4.87, 3.16], [8.44, 0.0, 0.27], [5.51, 1.18, 7.23], [4.65, 2.17, 9.75], [10.15, 2.57, 7.24]], "Si": [[4.35, 8.32, 6.73], [9.57, 2.19, 5.81], [0.89, 9.71, 9.38], [6.97, 10.23, 0.8], [4.82, 5.64, 0.15], [10.45, 5.59, 6.01], [1.53, 5.57, 8.33], [2.07, 8.99, 4.84], [7.45, 6.22, 9.65]]}}, "density": {"method": "The volume that VASP's r²SCAN+rVV10 gave after the learned potential's quench.", "known_error": "It was 4% from the measured density (root mean square) in 45 oxide glasses and dense films.", "g_per_cm3": 6.63}, "thermal_conductivity": {"method": "Calculated by the harmonic theory of Allen and Feldman, in r²SCAN+rVV10 without spin, by our plane-wave PAW DFT code. That relaxed the cell's atoms again at its volume, to 0.003 eV/Å, and found its force constants by perturbation theory, at 500 eV and Γ. They were interpolated to 4×4×4 wavevectors, with the long-ranged forces of the Born charges. A mode's diffusivity sums its couplings to the others by the heat flux, and we gave that sum's delta function a Gaussian's standard deviation of 1.3 meV, which is four spacings of the lower half of the modes. The modes have Bose–Einstein statistics, and the structure is frozen at every temperature. Anharmonicity, the long free paths of sound waves, any electrons' heat and a film's interfaces are left out.", "known_error": "It usually reads low, and it failed its check on films. For about 55 bulk oxide glasses at room temperature, it gave a median 0.8 of the measured value, and 0.65 to 1.1 for eight in ten. About a quarter of those were measured as diffusivities, which we multiplied by our own heat capacities. For 19 oxide and nitride films the median was 0.8 too, but that range was 0.5 to 1.6, and it predicted the changes between one laboratory's films no better than assuming none. In–Zn and In–Ga–Zn oxides read 0.45 to 0.75, and no oxide of Hf or Zr could be checked. Other temperatures are nearly unchecked, and the cold values can be much lower still, as Si₃N₄'s was at 100 K.", "at_300_k_w_per_m_k": 0.677, "along_x_y_and_z_at_300_k_w_per_m_k": [0.677, 0.657, 0.695], "by_temperature_w_per_m_k": {"100 K": 0.336, "150 K": 0.46, "200 K": 0.555, "250 K": 0.625, "300 K": 0.677, "400 K": 0.745, "500 K": 0.785, "600 K": 0.81}}, "dielectric_response": {"method": "Perturbation theory in r²SCAN+rVV10 by our DFT code, on a shifted 2×2×2 mesh, with the ions' part from the harmonic modes at Γ. One soft mode can dominate that part in a cell.", "known_error": "These weren't themselves checked against measurements. In 356 oxide cells both constants were a median 2% above those of a method in VASP, whose static constant erred by about 25% against measured oxides. That one was 1.6 to 1.8 times too high for five of nine films with much La or Zr, and only 0.4 to 0.6 of the four highest measured constants, those of Nb₂O₅, SrTa₂O₆, LaLuO₃ and a bismuth borate.", "electronic_dielectric_constant": 3.51, "static_dielectric_constant": 12.0, "mean_born_charges_e": {"Al": 2.87, "Hf": 4.75, "O": -2.15, "Si": 3.45}}, "run_times": ["r²SCAN+rVV10 relaxation, perturbation theory with a field and Allen–Feldman sums in our DFT code (97 atoms): 552 s on 16 vCPUs (AMD EPYC)."]}